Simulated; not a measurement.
{"formula": "RbBi2(SeO3)F5", "space_group": "P2_1/c", "property": "refractive index and optical absorption", "method": {"name": "r²SCAN with spin–orbit coupling, by independent particles, with the shift that would give HSE06's gap without the coupling, and without excitons, local fields or phonons", "program": "dft", "known_error": "In our tests it missed 15 measured gaps of compounds of Tl, Pb or Bi by 0.4 eV on average, mostly too low, and eight refractive indices were 4% too high."}, "notes": ["Each transition is smeared by 0.1 eV, which limits how well an onset is placed.", "The remaining notes are on the crystal's structure and ground state.", "With spin–orbit coupling a gap in r²SCAN is usually too narrow, so it needn't be nearer the real one than the gap without."], "caution": "The crystal's structure or ground state is in some doubt; see the notes after the results.", "values": {"refractive_index_at_long_wavelengths": 1.9, "electronic_permittivity": 3.6, "refractive_index_at_589_nm": 1.95, "refractive_index_at_589_nm_by_polarisation": {"at 23° from a": 1.89, "along b": 1.97, "at 25° from c": 1.98}, "birefringence_at_long_wavelengths": 0.076, "birefringence_at_589_nm": 0.081, "abbe_number": 23, "onset_of_direct_absorption_at_1_per_μm_eV": 3.99, "onset_above_band_gap_eV": 0.01, "onset_of_direct_absorption_at_10_per_μm_eV": 4.47, "direct_absorption_at_589_nm_per_μm": 0, "efficiency_of_an_ideal_solar_cell_0.5_μm_thick_by_direct_absorption_percent": 0.0}, "structure": {"cell": {"a": 9.493, "b": 8.86, "c": 8.954, "beta": 91.8}, "sites": [["Rb", "4e", 0.0128, 0.2431, 0.0213], ["Bi", "4e", 0.2571, 0.507, 0.2638], ["Bi", "4e", 0.2925, 0.5313, 0.7694], ["Se", "4e", 0.4811, 0.242, 0.4763], ["O", "4e", 0.3646, 0.7311, 0.9232], ["O", "4e", 0.4868, 0.6092, 0.6394], ["O", "4e", 0.4971, 0.0913, 0.3577], ["F", "4e", 0.0308, 0.0118, 0.7596], ["F", "4e", 0.1739, 0.748, 0.2154], ["F", "4e", 0.2098, 0.0236, 0.5119], ["F", "4e", 0.2154, 0.0134, 0.0117], ["F", "4e", 0.2335, 0.2466, 0.7663]], "relaxed_in": "r²SCAN", "starting_structure": "a measured one from the Crystallography Open Database"}, "ground_state": {"method": "r²SCAN", "program": "dft", "energy_above_hull_meV_per_atom": 0, "magnetic_order": "none"}, "notes_on_the_results": {"notes": ["Every transition is moved up by 0.76 eV, which without the coupling would make the least direct gap 4.80 eV, as in HSE06. The coupling narrows r²SCAN's least direct gap by 0.81 eV, to 3.23 eV, which the shift makes 3.99 eV. It narrows r²SCAN's band gap by 0.82 eV, and the same change turns the 4.80 eV in HSE06 into 3.98 eV.", "The polarisations' onsets lie close together: their spread, from where one reaches 1 per μm to where all do, is 0.01 eV.", "Up to 11 eV, the mean ε₂, smoothed by 0.1 eV, has a peak of 3.8 at 7.5 eV.", "Without the coupling, by the same functional and shift, absorption would reach 1 per μm at 4.91 eV, which is 0.11 eV above its band gap of 4.80 eV; the spread between polarisations would be 0.35 eV; the index at 589 nm would be 1.90; the Abbe number would be 30.7; a film's efficiency would be 0.0%.", "The remaining notes are on the crystal's structure and ground state.", "The crystal's relaxation began in space group P-1 with 48 atoms in the primitive cell, and ended within 0.03 Å of the higher symmetry of space group P2_1/c.", "The ground state's band edges weren't searched for again with spin–orbit coupling, so its gap with that may be too wide.", "Without spin–orbit coupling, a wide gap in r²SCAN of an oxide of Bi is typically within about 10% of the measured edge of absorption."]}, "run_times": {"this_property": ["r²SCAN single point, 2 runs (48 atoms): 16 s (16 k-points) and 38 s (54 k-points) on 16 vCPUs (Intel Xeon).", "HSE06 single point with band energies (48 atoms, 8 k-points, bands at 5 k-points): 63 s on 32 vCPUs (Intel Xeon).", "r²SCAN+SOC single point with band energies (48 atoms, 16 k-points, with a search for the band edges over many further k-points): 76 s on 16 vCPUs (Intel Xeon).", "r²SCAN+SOC single point with independent-particle optics (48 atoms, 3×3×3 k-mesh, 6×6×6 k-mesh for the optics, 742 bands): 33 min on 16 vCPUs (Intel Xeon).", "r²SCAN single point with independent-particle optics, 2 runs (48 atoms, 371 bands): 1.9 min (24 k-points, k·p interpolation between the k-points) and 4.6 min (3×3×3 k-mesh, 6×6×6 k-mesh for the optics) on 16 vCPUs (Intel Xeon).", "Together these used 12 vCPU-hours."]}}